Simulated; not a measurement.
{"formula": "Cs3BiBr6", "space_group": "P4_2/m", "property": "refractive index and optical absorption", "method": {"name": "r²SCAN+rVV10 by independent particles, moved to HSE06's gap, without excitons, local fields, phonons or spin–orbit coupling", "program": "dft", "known_error": "In our tests on 54 crystals with direct gaps over 1.2 eV, it missed the refractive index measured below the gap by 3% on average, while Abbe numbers were about a quarter too high, and absorption near the edge was often only half the measured."}, "notes": ["The onsets share the error of HSE06's gap. In our tests on 56 compounds of Tl, Pb or Bi, HSE06 without spin–orbit coupling missed the measured gap by 0.5 eV on average, and was usually too wide.", "The remaining notes are on the crystal's structure and ground state.", "Without spin–orbit coupling, the gap in r²SCAN+rVV10 of a compound of Pb, Bi or Po can be far wider than the real one, as it is in PbTe and Bi₂Te₃.", "With spin–orbit coupling a gap in r²SCAN+rVV10 is usually too narrow, so it needn't be nearer the real one than the gap without."], "caution": "Some of these results are doubtful; see the notes after them.", "values": {"refractive_index_at_long_wavelengths": 1.93, "electronic_permittivity": 3.71, "refractive_index_at_589_nm": 2.0, "refractive_index_at_589_nm_by_polarisation": {"across c": 2.0, "along c": 1.99}, "birefringence_at_long_wavelengths": 0.011, "birefringence_at_589_nm": 0.011, "abbe_number": 18, "onset_of_direct_absorption_at_1_per_μm_eV": 4.37, "onset_above_band_gap_eV": 0.14, "onset_of_direct_absorption_at_10_per_μm_eV": 4.43, "direct_absorption_at_589_nm_per_μm": 0, "efficiency_of_an_ideal_solar_cell_0.5_μm_thick_by_direct_absorption_percent": 0.0}, "structure": {"cell": {"a": 9.798, "c": 8}, "sites": [["Cs", "2a", 0, 0, 0], ["Cs", "4j", 0.4078, 0.2344, 0], ["Bi", "2c", 0, 0.5, 0], ["Br", "4j", 0.2804, 0.5782, 0], ["Br", "8k", 0.068, 0.3024, 0.2514]], "relaxed_in": "r²SCAN+rVV10", "starting_structure": "a calculated one from the Open Quantum Materials Database"}, "ground_state": {"method": "r²SCAN+rVV10", "program": "dft", "energy_above_hull_meV_per_atom": 0, "magnetic_order": "none"}, "notes_on_the_results": {"notes": ["Every transition is moved up by 0.47 eV, which makes the least direct gap 4.35 eV, as in HSE06. The band gap in HSE06 is 4.23 eV, and without phonons nothing is absorbed between the two.", "The transition across r²SCAN+rVV10's least direct gap, at M, is allowed: its Kane energy 2|p|²/m is 1.60 eV, as a mean over polarisations (2.4 across c and 0.00 along c). That is summed over the 2 transitions within about 0.03 eV of the lowest.", "The polarisations' onsets lie close together: their spread, from where one reaches 1 per μm to where all do, is 0.02 eV.", "Up to 11 eV, the mean ε₂, smoothed by 0.1 eV, has peaks of 5.6 at 4.9 eV, 6.6 at 5.7 eV and 4.0 at 8.4 eV.", "Spin–orbit coupling, which is left out, narrows the least direct gap by 1.05 eV, and may move the onsets by as much."]}, "run_times": {"this_property": ["HSE06 single point with band energies (20 atoms, 8 k-points, bands at 3 k-points): 19 s on 32 vCPUs (Intel Xeon).", "r²SCAN+rVV10 single point with independent-particle optics (20 atoms, 24 k-points, 12-point k-mesh for the optics, 213 bands, k·p interpolation between the k-points): 3.0 min on 4 vCPUs (Intel Xeon).", "r²SCAN+rVV10 single point with independent-particle optics (20 atoms, 24 k-points, 1 k-point for the optics, 59 empty bands): 93 s on 4 vCPUs (Intel Xeon).", "Together these used 28 vCPU-minutes."]}}